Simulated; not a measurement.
{"material": "AlN with Zn on 8.33% of the cation sites and Si on 8.33% of the cation sites, as a (0001) film at 0% biaxial strain", "series": ["AlN with 4 X on cation sites and 4 Si on cation sites, in a cell of 48 formula units, as a film at 0% strain: the element X changes", "AlN with 4 Zn on cation sites and 4 X on cation sites, in a cell of 48 formula units, as a film at 0% strain: the element X changes", "AlN with n Zn on cation sites and n Si on cation sites, in a cell of 48 formula units, as a film at 0% strain: the number n changes", "AlN with 4 Zn on cation sites and 4 Si on cation sites, in a cell of 48 formula units, as a film: the strain changes"], "method": "Plane-wave PAW DFT in our DFT code, with static nuclei, in a neutral periodic cell of 48 formula units, Al40Zn4Si4N48. Structures were searched with the learned potential PET-MAD, which also proposed the steps, and relaxed on r²SCAN+rVV10's forces at the k-point (¼, ¼, ¼). Values in r²SCAN, PBEsol and LDA are each relaxed again in that functional, on its own lattice, and HSE06's are single points on the r²SCAN+rVV10 structures. Energies, gaps and charges are taken on four k-points that include Γ, after a search for lower electronic states, which also tries spin in the main method, and in the others if the gap is narrow. A gap is between the last filled and the first empty level there, a defect's included. The smooth cutoff is centred at 570 eV, or 510 eV in HSE06. The film is a bulk cell with no surfaces, whose plane is held at this strain from the same composition's stress-free wurtzite phase (positive is tensile). Its height is free. The cations are in one fixed quasi-random arrangement. Coordinations are Hoppe's effective ones, with their weighted bond lengths. The layered structure is the wurtzite's own cell, relaxed with each column's mean buckling held at zero, so it needn't be a minimum. Two cells' levels are lined up by the mean electrostatic potential at their N atoms. There is no vibrational, surface or interface energy.", "known_errors": ["The checks against measurements give mean differences, for r²SCAN+rVV10 unless another method is named. Our marks were set beforehand. A value's is in brackets, and changes between compositions or stresses have to be within 50% of their size, with 80% going the right way.", "The lattice constant a, against AlScN and GaScN films: 0.8% off on 13 values (mark 1%); the changes are 31% off; 9 of 9 go the right way. This met our marks.", "The ratio c/a, against AlScN, AlBN, GaScN and ZnMgO films: 0.9% off on 20 values (mark 1.5%); the changes are 33% off; 12 of 12 go the right way. This met our marks.", "The HSE06 gap, against AlScN, AlBN, AlYN and ZnMgO films: 12% off on 13 values (mark 10%); the changes are 39% off; 7 of 8 go the right way. This missed our marks.", "The dopant's share past which rock salt is lower than wurtzite, against where it first appears in films: 33% off on 4 values (mark 25%). This missed our marks. It's 49% against 35 to 40% in AlScN, 37% against 58% in ZnMgO, and 19% against 30% in AlCrN.", "Other dopants weren't checked, nor the effects of vacancies or strain.", "VASP's r²SCAN+rVV10 differs by 1% on 7 energies (of 339 meV per formula unit on average).", "In undoped crystals, on 33 energies (of 350 meV per formula unit on average), the differences from the RPA are 3% for r²SCAN+rVV10, 5% for r²SCAN, 9% for PBEsol, 6% for LDA and 4% for HSE06.", "A doped cell's stress-free phases are searched twice, the second time harder. So a lower form may remain.", "Another quasi-random arrangement of the dopants changed 36 energies between phases by 5% on average, and 27 meV per formula unit at most."], "energy_over_the_wurtzite_phase_meV_per_formula_unit": {"layered hexagonal (held flat)": {"r²SCAN+rVV10": 456.0, "r²SCAN": 460.1, "PBEsol": 415.5, "LDA": 424.8, "HSE06": 454.4, "methods_agree_on_the_sign": "yes"}}, "lowest_of_these": {"r²SCAN+rVV10": "wurtzite", "r²SCAN": "wurtzite", "PBEsol": "wurtzite", "LDA": "wurtzite", "HSE06": "wurtzite"}, "changes": {"from": "AlN with Zn on 8.33% of the cation sites and Si on 8.33% of the cation sites, stress-free", "the layered hexagonal (held flat) phase's energy over the wurtzite phase's, in meV per formula unit": {"r²SCAN+rVV10": 198.7, "r²SCAN": 192.7, "PBEsol": 194.8, "LDA": 205.2, "HSE06": 200.6, "methods_agree_on_the_sign": "yes"}, "the wurtzite phase's gap, in eV": {"r²SCAN+rVV10": 0.0, "r²SCAN": 0.0, "PBEsol": 0.0, "LDA": 0.0, "HSE06": 0.0, "methods_agree_on_the_sign": "too close to tell"}, "the wurtzite phase's last filled and first empty levels, in eV": {"HSE06": [0.0, 0.0]}}, "phases": {"wurtzite": {"search": "PET-MAD relaxed 17 starts, of which 17 kept this phase, and r²SCAN+rVV10 refined 1.", "r²SCAN+rVV10": {"a_A": 3.101, "c_A": 4.988, "c_over_a": 1.609, "mean_u": 0.3806, "least_and_most_buckling_of_a_column_A": [0.51, 0.67], "volume_per_cation_site_A3": 20.77, "by_element": {"Al": {"coordination": 3.9, "bond_A": 1.884, "bader_charge_e": 2.5}, "Zn": {"coordination": 4.0, "bond_A": 2.011, "bader_charge_e": 1.1}, "Si": {"coordination": 3.9, "bond_A": 1.779, "bader_charge_e": 3.14}, "N": {"coordination": 3.9, "bond_A": 1.878, "bader_charge_e": -2.44}}, "mean_stress_in_the_plane_GPa": -0.1}, "r²SCAN": {"a_A": 3.105, "c_A": 4.995}, "PBEsol": {"a_A": 3.109, "c_A": 4.997}, "LDA": {"a_A": 3.084, "c_A": 4.957}, "gap_eV": {"r²SCAN+rVV10": 3.85, "r²SCAN": 3.86, "PBEsol": 3.2, "LDA": 3.44, "HSE06": 4.69}}, "layered hexagonal (held flat)": {"r²SCAN+rVV10": {"a_A": 3.101, "c_A": 4.468, "c_over_a": 1.441, "mean_u": 0.5, "least_and_most_buckling_of_a_column_A": [0.0, 0.0], "volume_per_cation_site_A3": 18.6, "by_element": {"Al": {"coordination": 3.5, "bond_A": 1.82, "bader_charge_e": 2.53}, "Zn": {"coordination": 3.3, "bond_A": 1.893, "bader_charge_e": 1.12}, "Si": {"coordination": 3.4, "bond_A": 1.726, "bader_charge_e": 3.18}, "N": {"coordination": 3.4, "bond_A": 1.814, "bader_charge_e": -2.46}}, "mean_stress_in_the_plane_GPa": -32.0}, "r²SCAN": {"a_A": 3.105, "c_A": 4.486}, "PBEsol": {"a_A": 3.109, "c_A": 4.468}, "LDA": {"a_A": 3.084, "c_A": 4.418}, "gap_eV": {"r²SCAN+rVV10": 3.75, "r²SCAN": 3.74, "PBEsol": 3.09, "LDA": 3.35, "HSE06": 4.48}, "last_filled_and_first_empty_levels'_shifts_from_the_wurtzite_phase_eV": {"HSE06": [0.92, 0.71]}}}, "r²SCAN+rVV10_structure_of_the_wurtzite_phase": {"cell_A": [[9.302, 0.0, 0.0], [0.0, 10.741, 0.0], [0.0, 0.0, 9.976]], "fractional_positions": {"Al": "0.9987 0.9992 0.9986; 0.1676 0.2494 0.9976; 0.0012 0.1669 0.2496; 0.1655 0.4143 0.2503; 0.0020 0.9995 0.5011; 0.1692 0.2482 0.5021; 0.9995 0.1671 0.7501; 0.1683 0.4165 0.7469; 0.0002 0.4990 0.9962; 0.1693 0.7497 0.9973; 0.9986 0.6652 0.2521; 0.1683 0.9183 0.2510; 0.0010 0.5017 0.5028; 0.1624 0.7520 0.5024; 0.0001 0.6676 0.7507; 0.1658 0.9169 0.7519; 0.3348 0.9984 0.9959; 0.5009 0.2508 0.9990; 0.3338 0.1658 0.2495; 0.4981 0.4161 0.2475; 0.4965 0.2485 0.5027; 0.3348 0.1648 0.7511; 0.3328 0.5015 0.9988; 0.4991 0.7471 0.9949; 0.5014 0.9201 0.2519; 0.5018 0.7519 0.5004; 0.5004 0.9158 0.7515; 0.8319 0.2520 0.9964; 0.6639 0.1675 0.2519; 0.6644 0.9999 0.5005; 0.8331 0.2475 0.5006; 0.6653 0.1670 0.7500; 0.8329 0.4171 0.7490; 0.6675 0.5003 0.9954; 0.8321 0.7507 0.9961; 0.8309 0.9199 0.2538; 0.6652 0.5004 0.5005; 0.8351 0.7524 0.5021; 0.6675 0.6671 0.7482; 0.8339 0.9174 0.7499", "Zn": "0.3327 0.0001 0.5050; 0.5004 0.4167 0.7516; 0.3342 0.6684 0.7494; 0.6674 0.0008 0.9993", "Si": "0.3332 0.6624 0.2509; 0.3319 0.4977 0.4995; 0.8354 0.4169 0.2521; 0.6689 0.6655 0.2537", "N": "0.9984 0.9995 0.1901; 0.1661 0.2516 0.1885; 0.0006 0.1688 0.4386; 0.1727 0.4221 0.4397; 0.0000 0.0026 0.6903; 0.1660 0.2498 0.6913; 0.9990 0.1679 0.9421; 0.1677 0.4175 0.9400; 0.9909 0.4951 0.1936; 0.1769 0.7420 0.1954; 0.9980 0.6644 0.4385; 0.1572 0.9105 0.4346; 0.0001 0.4994 0.6903; 0.1559 0.7548 0.6870; 0.0006 0.6653 0.9453; 0.1650 0.9156 0.9447; 0.3343 0.9983 0.1886; 0.5003 0.2523 0.1912; 0.3323 0.1771 0.4342; 0.4914 0.4239 0.4390; 0.3323 0.9986 0.7051; 0.4991 0.2414 0.6871; 0.3338 0.1678 0.9430; 0.4993 0.4198 0.9578; 0.3303 0.5075 0.1952; 0.5016 0.7346 0.1978; 0.3331 0.6568 0.4315; 0.5075 0.9101 0.4355; 0.3242 0.4965 0.6692; 0.5111 0.7529 0.6834; 0.3327 0.6648 0.9517; 0.4930 0.9085 0.9406; 0.6675 0.0021 0.2021; 0.8321 0.2628 0.1932; 0.6660 0.1702 0.4404; 0.8340 0.4168 0.4291; 0.6681 0.0005 0.6903; 0.8343 0.2520 0.6884; 0.6674 0.1782 0.9373; 0.8342 0.4189 0.9400; 0.6777 0.5046 0.1983; 0.8225 0.7450 0.1938; 0.6686 0.6649 0.4286; 0.8341 0.9169 0.4424; 0.6777 0.5051 0.6834; 0.8340 0.7495 0.6897; 0.6673 0.6653 0.9407; 0.8434 0.9107 0.9369"}}, "run_times": ["one phase's search with PET-MAD, and its r²SCAN+rVV10 relaxations in our DFT code (96 atoms): 165 s on 4 vCPUs (AMD EPYC).", "one phase's search with PET-MAD, and its r²SCAN+rVV10 relaxations in our DFT code (96 atoms): 112 s on 8 vCPUs (AMD EPYC).", "one phase's r²SCAN+rVV10 relaxations in our DFT code as a clamped film, with starts and steps from PET-MAD (96 atoms): 95 s on 8 vCPUs (AMD EPYC).", "one route's r²SCAN+rVV10 relaxations and elastic bands in our DFT code, with starts and steps from PET-MAD (96 atoms): 774 s on 8 vCPUs (Intel Xeon).", "r²SCAN+rVV10 single points in our DFT code, with a search for lower electronic states and Bader charges (96 atoms): 389 s on 8 vCPUs (Intel Xeon).", "the phases, bands and saddle relaxed again in r²SCAN, in our DFT code, with steps from PET-MAD (96 atoms): 593 s on 8 vCPUs (Intel Xeon).", "r²SCAN single points in our DFT code, with a search for lower electronic states (96 atoms): 120 s on 8 vCPUs (Intel Xeon).", "the phases, bands and saddle relaxed again in PBEsol, in our DFT code, with steps from PET-MAD (96 atoms): 696 s on 8 vCPUs (Intel Xeon).", "PBEsol single points in our DFT code, with a search for lower electronic states (96 atoms): 89 s on 8 vCPUs (Intel Xeon).", "the phases, bands and saddle relaxed again in LDA, in our DFT code, with steps from PET-MAD (96 atoms): 274 s on 8 vCPUs (Intel Xeon).", "LDA single points in our DFT code, with a search for lower electronic states (96 atoms): 44 s on 8 vCPUs (AMD EPYC).", "HSE06 single points in our DFT code, with a search for lower electronic states (96 atoms): 24 s on one H100."]}